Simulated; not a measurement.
{"material": "amorphous SiO₂/largely crystalline HfO₂ with an oxide layer of 50% Ca and 50% Sc", "family": "dipole layers between amorphous silica and largely crystalline hafnia", "design": {"dopant": "Sc", "codopant": "Ca", "share": 50}, "added_cations_1e14_per_cm2": {"Ca": 3.63, "Sc": 3.63}, "method": "Learned potentials made this structure. NEP89 quenched the two films, and PET-MAD relaxed them, and then, with every mass set to 25 u, melted the middle of the stack at 5000 K, held it at 3200 K for 4.5 ps, cooled it to 1400 K in 9 ps and then to 100 K, and relaxed it. r²SCAN at 500 eV (PAW, Γ point, dipole correction) then relaxed it for up to 12 steps, towards 0.12 eV/Å. Atoms tagged 0 stayed where the potentials put them, and those tagged 2 moved as one body. The undoped stacks' and crystalline oxides' values were calculated beforehand in the DFT code, with the same PAW files. A threshold shift is the vacuum step of a blank, which is the same stack with a layer of HfO₂, less this stack's.", "check_against_measurements": "This method missed its check: for six elements, differences between mean shifts were 0.32 V off, where 0.25 was allowed and predicting no change gives 0.44. That supports a large change's direction, and not its size. The other quantities are unchecked. No measured shift was compared for Ca. Measured with Sc alone, in other stacks: −0.05 V for a whole film of its oxide, with fixed charge taken out (Adachi et al., ECS Transactions 11(4), 157, 2007).", "limits": "There is no silicon channel, gate metal or fixed charge, and the layer was put at the interface by hand. The potentials have no explicit long-range electrostatics. PET-MAD's energies favour large dipoles more than r²SCAN's do, so it probably exaggerates differences between layers. The slab's free faces can set its gap. The melt's height is fixed by an assumed volume for each oxide, which the added thickness mostly repeats.", "note": "This is one small glass. Its step scatters from glass to glass by 0.6 to 1.2 V, depending on the layer, so only the mean of many is a prediction. A state's shares are as the DFT code divides it among the atoms, and another division would give other shares.", "zero_of_the_shifts": "The blank only adds HfO₂ to HfO₂, which should shift nothing, yet its vacuum step lies 0.26 ± 0.05 V from that of the stack with no layer, for an unknown cause. So the zero of these shifts is unsure by about that much, and those from the blank were mostly more negative than the measured ones.", "threshold_shift_of_all_cells_V": {"mean": -0.496, "standard_error": 0.076, "cells": 128, "mean_from_the_stack_with_no_layer": -0.231}, "r2SCAN": {"vacuum_step_hafnia_less_silica_eV": -1.718, "slab_gap_eV": 3.811, "highest_filled_state_shares": {"Si": 0.04, "O": 0.95, "Hf": 0.0, "Ca": 0.02, "Sc": 0.0}, "lowest_empty_state_shares": {"Si": 0.0, "O": 0.4, "Hf": 0.59, "Ca": 0.0, "Sc": 0.01}, "threshold_shift_V": 0.192, "largest_force_left_eV_per_angstrom": 0.057, "dopants": {"Ca": {"effective_coordination_number": 4.63, "oxygen_bond_angstrom": 2.318, "share_of_its_oxygens_on_Si": 0.69, "share_of_its_oxygens_on_Hf": 0.44}, "Sc": {"effective_coordination_number": 5.27, "oxygen_bond_angstrom": 2.11, "share_of_its_oxygens_on_Si": 0.56, "share_of_its_oxygens_on_Hf": 0.56}}, "Si_O_Si_bridges": 40, "oxygens_on_one_Si": 16, "O_O_bonds": 0}, "structure_from_the_learned_potentials": {"cell_angstrom": [10.5, 10.5, 29.0], "elements": "Si Si O O Si O Si O Si Si O O O O O O Si O O Si O O Si O O O O O Si O O O O Si O O Si Si O O Si O Si Si O O Si Si O O O O O O Si O O O O O O O Si O O Si O Si Si O O Si O O O Hf Hf O Hf Hf O Hf Hf O O O O O O Hf O O O O O O O O O Hf Hf O O O Hf Hf O O O Hf O O O O Hf O Hf O O Hf Hf O Hf Hf Hf Hf O O O O O Hf O Hf O O O O O Hf O O O Hf O O Ca O O O O Ca O Ca Ca Sc Sc O Sc Sc O O", "tags": "101011110001111000100001101100000001100111100011101010011100011000010001112212221112122122111221222121121112122221211122121121211122221121211122111111111111111111", "positions_angstrom": [[0.942, 2.608, 12.251], [3.743, 7.962, 6.442], [8.572, 9.578, 19.298], [6.683, 7.696, 8.337], [8.589, 0.839, 15.684], [1.253, 7.741, 9.824], [4.472, 0.811, 12.618], [2.702, 5.606, 9.473], [7.82, 4.75, 7.495], [2.595, 2.684, 7.771], [5.491, 1.182, 6.608], [10.091, 3.499, 14.965], [4.298, 4.703, 13.504], [4.963, 2.419, 12.658], [6.416, 9.88, 10.435], [7.615, 5.301, 9.013], [2.109, 6.927, 8.751], [10.08, 1.79, 8.608], [6.313, 6.602, 10.808], [6.416, 6.373, 9.221], [4.412, 10.348, 8.57], [3.906, 3.559, 8.091], [4.159, 0.345, 7.034], [3.324, 0.519, 13.685], [7.753, 3.754, 13.632], [9.396, 4.462, 7.332], [2.746, 5.762, 15.961], [4.271, 0.621, 11.029], [6.806, 7.455, 6.725], [1.114, 6.364, 7.619], [6.284, 1.548, 9.105], [2.072, 2.208, 9.208], [2.573, 7.153, 5.59], [4.028, 4.717, 9.212], [5.128, 5.672, 8.559], [0.529, 1.537, 11.117], [0.054, 8.813, 9.611], [6.64, 1.864, 7.539], [7.368, 5.939, 6.47], [2.412, 3.262, 12.159], [6.177, 9.183, 14.11], [10.219, 3.669, 12.37], [9.531, 6.659, 15.112], [9.496, 8.738, 6.797], [3.752, 9.564, 6.142], [1.523, 3.654, 7.098], [0.59, 2.25, 15.088], [0.79, 1.273, 9.547], [4.399, 4.166, 10.73], [0.493, 5.216, 5.402], [0.896, 1.699, 13.601], [6.892, 3.44, 7.262], [4.995, 8.099, 13.904], [9.544, 8.254, 8.358], [1.056, 6.641, 6.027], [9.739, 8.978, 10.971], [9.556, 5.776, 13.72], [0.878, 10.189, 9.269], [3.296, 7.754, 8.006], [2.926, 1.389, 6.881], [8.011, 1.134, 7.142], [6.194, 9.496, 15.737], [3.984, 3.728, 12.251], [10.473, 7.84, 5.845], [5.292, 7.533, 6.109], [9.605, 1.288, 7.114], [10.063, 10.273, 6.732], [5.379, 0.338, 9.795], [0.107, 3.94, 6.394], [7.954, 8.522, 6.255], [10.096, 2.412, 6.005], [9.329, 4.165, 13.651], [3.327, 2.376, 19.786], [7.667, 2.078, 16.167], [1.975, 4.15, 21.781], [8.694, 0.649, 23.163], [7.073, 2.613, 18.054], [4.693, 7.655, 21.588], [3.448, 0.651, 23.172], [6.109, 2.401, 22.062], [5.608, 4.062, 17.687], [4.178, 4.358, 15.921], [1.873, 2.405, 18.325], [9.945, 4.154, 21.577], [0.617, 2.392, 19.967], [9.944, 0.652, 21.581], [4.744, 2.405, 23.539], [5.624, 7.686, 17.717], [4.694, 0.655, 21.585], [0.861, 5.901, 22.063], [0.551, 3.997, 17.933], [2.234, 9.523, 16.229], [8.139, 4.414, 17.873], [9.943, 7.653, 21.578], [1.974, 7.653, 21.782], [4.842, 2.432, 15.424], [9.992, 2.404, 23.537], [7.552, 9.402, 23.586], [7.551, 5.897, 23.592], [7.017, 9.285, 17.818], [6.109, 9.401, 22.065], [5.922, 9.325, 19.797], [8.134, 7.538, 17.937], [2.301, 2.402, 23.598], [9.598, 7.64, 19.44], [9.866, 0.588, 19.537], [2.933, 7.327, 18.312], [2.302, 9.402, 23.597], [0.584, 9.361, 20.014], [3.446, 7.652, 23.174], [7.223, 0.651, 21.771], [4.694, 4.159, 21.587], [1.974, 0.652, 21.784], [3.455, 9.521, 19.707], [0.861, 2.401, 22.066], [5.887, 2.532, 19.858], [7.016, 5.995, 17.214], [5.357, 5.881, 19.856], [9.993, 9.398, 23.537], [8.698, 7.648, 23.164], [9.648, 4.301, 19.413], [7.55, 2.399, 23.586], [4.616, 0.683, 19.417], [4.552, 7.743, 19.462], [0.86, 9.401, 22.066], [1.464, 5.876, 17.561], [7.224, 4.152, 21.772], [0.639, 5.951, 19.656], [0.412, 8.036, 17.816], [3.09, 4.214, 17.961], [7.22, 7.649, 21.779], [3.446, 4.151, 23.173], [9.992, 5.899, 23.534], [8.697, 4.149, 23.162], [8.632, 5.938, 19.899], [0.746, 0.583, 18.073], [4.743, 5.902, 23.549], [1.938, 2.365, 15.987], [2.3, 5.902, 23.593], [4.51, 4.047, 19.46], [7.467, 8.596, 13.294], [8.623, 10.064, 16.675], [4.745, 9.404, 23.543], [6.106, 5.899, 22.07], [10.245, 0.98, 15.689], [0.001, 6.048, 16.233], [4.008, 7.708, 15.89], [5.522, 5.745, 15.762], [6.2, 0.71, 18.061], [3.413, 0.917, 17.764], [8.665, 2.258, 19.206], [9.455, 9.677, 13.066], [5.822, 0.195, 13.364], [6.115, 6.215, 13.297], [7.607, 8.341, 10.942], [3.39, 0.845, 15.673], [6.567, 2.183, 14.21], [10.014, 8.211, 14.793], [0.208, 9.34, 16.296], [1.992, 9.333, 18.432], [7.966, 6.469, 15.537], [8.196, 0.786, 14.133]]}, "structure_after_r2SCAN": {"cell_angstrom": [10.5, 10.5, 29.0], "elements": "Si Si O O Si O Si O Si Si O O O O O O Si O O Si O O Si O O O O O Si O O O O Si O O Si Si O O Si O Si Si O O Si Si O O O O O O Si O O O O O O O Si O O Si O Si Si O O Si O O O Hf Hf O Hf Hf O Hf Hf O O O O O O Hf O O O O O O O O O Hf Hf O O O Hf Hf O O O Hf O O O O Hf O Hf O O Hf Hf O Hf Hf Hf Hf O O O O O Hf O Hf O O O O O Hf O O O Hf O O Ca O O O O Ca O Ca Ca Sc Sc O Sc Sc O O", "tags": "101011110001111000100001101100000001100111100011101010011100011000010001112212221112122122111221222121121112122221211122121121211122221121211122111111111111111111", "positions_angstrom": [[0.942, 2.803, 12.087], [3.743, 7.962, 6.442], [8.687, 9.961, 19.007], [6.683, 7.696, 8.337], [8.678, 1.218, 15.445], [1.259, 7.752, 9.819], [4.517, 0.989, 12.51], [2.694, 5.598, 9.47], [7.82, 4.75, 7.495], [2.595, 2.684, 7.771], [5.491, 1.182, 6.608], [10.161, 3.899, 14.711], [4.282, 4.889, 13.407], [4.956, 2.603, 12.563], [6.33, 9.875, 10.478], [7.615, 5.301, 9.013], [2.109, 6.927, 8.751], [10.08, 1.79, 8.608], [6.354, 6.659, 10.795], [6.416, 6.373, 9.221], [4.412, 10.348, 8.57], [3.906, 3.559, 8.091], [4.159, 0.345, 7.034], [3.363, 0.688, 13.554], [7.792, 4.106, 13.406], [9.396, 4.462, 7.332], [2.845, 6.137, 15.698], [4.254, 0.791, 10.942], [6.806, 7.455, 6.725], [1.114, 6.364, 7.619], [6.284, 1.548, 9.105], [2.072, 2.208, 9.208], [2.573, 7.153, 5.59], [4.028, 4.717, 9.212], [5.128, 5.672, 8.559], [0.522, 1.587, 11.09], [0.096, 8.845, 9.56], [6.64, 1.864, 7.539], [7.368, 5.939, 6.47], [2.41, 3.465, 11.984], [6.318, 9.452, 13.892], [10.228, 3.88, 12.115], [9.633, 7.009, 14.796], [9.496, 8.738, 6.797], [3.752, 9.564, 6.142], [1.523, 3.654, 7.098], [0.652, 2.661, 14.921], [0.8, 1.272, 9.525], [4.497, 4.258, 10.694], [0.493, 5.216, 5.402], [0.95, 1.992, 13.486], [6.892, 3.44, 7.262], [5.148, 8.365, 13.67], [9.544, 8.254, 8.358], [1.056, 6.641, 6.027], [9.767, 9.115, 10.878], [9.64, 6.104, 13.405], [0.948, 10.202, 9.207], [3.296, 7.754, 8.006], [2.926, 1.389, 6.881], [8.011, 1.134, 7.142], [6.321, 9.793, 15.51], [3.978, 3.888, 12.176], [10.473, 7.84, 5.845], [5.292, 7.533, 6.109], [9.605, 1.288, 7.114], [10.063, 10.273, 6.732], [5.362, 0.362, 9.782], [0.107, 3.94, 6.394], [7.954, 8.522, 6.255], [10.096, 2.412, 6.005], [9.375, 4.495, 13.38], [3.444, 2.77, 19.515], [7.722, 2.433, 15.91], [2.084, 4.553, 21.484], [8.803, 1.052, 22.866], [7.164, 2.997, 17.79], [4.802, 8.058, 21.29], [3.556, 1.054, 22.875], [6.217, 2.804, 21.765], [5.7, 4.425, 17.414], [4.253, 4.701, 15.672], [1.977, 2.807, 18.078], [10.054, 4.556, 21.28], [0.716, 2.801, 19.684], [10.053, 1.055, 21.284], [4.852, 2.808, 23.242], [5.725, 8.042, 17.438], [4.802, 1.058, 21.288], [0.97, 6.304, 21.766], [0.646, 4.387, 17.646], [2.313, 9.906, 15.984], [8.232, 4.791, 17.598], [10.051, 8.056, 21.281], [2.083, 8.056, 21.486], [4.919, 2.742, 15.242], [10.101, 2.807, 23.24], [7.661, 9.805, 23.29], [7.66, 6.3, 23.295], [7.111, 9.649, 17.537], [6.217, 9.804, 21.768], [6.032, 9.702, 19.508], [8.242, 7.915, 17.632], [2.41, 2.805, 23.301], [9.703, 8.033, 19.144], [9.964, 0.973, 19.246], [3.034, 7.718, 18.032], [2.411, 9.805, 23.3], [0.694, 9.753, 19.722], [3.555, 8.055, 22.877], [7.332, 1.054, 21.474], [4.802, 4.562, 21.29], [2.082, 1.055, 21.487], [3.572, 9.904, 19.434], [0.97, 2.804, 21.769], [6.002, 2.932, 19.582], [7.126, 6.371, 16.925], [5.477, 6.271, 19.578], [10.102, 9.801, 23.24], [8.806, 8.051, 22.867], [9.745, 4.683, 19.119], [7.659, 2.802, 23.289], [4.726, 1.065, 19.138], [4.658, 8.125, 19.17], [0.969, 9.804, 21.769], [1.557, 6.274, 17.269], [7.333, 4.554, 21.475], [0.739, 6.348, 19.367], [0.519, 8.41, 17.522], [3.179, 4.618, 17.712], [7.329, 8.052, 21.482], [3.555, 4.554, 22.876], [10.101, 6.302, 23.237], [8.805, 4.552, 22.865], [8.744, 6.33, 19.599], [0.863, 0.976, 17.815], [4.852, 6.305, 23.252], [2.033, 2.794, 15.764], [2.409, 6.305, 23.296], [4.62, 4.446, 19.175], [7.629, 8.919, 13.106], [8.72, 10.421, 16.4], [4.854, 9.807, 23.246], [6.215, 6.302, 21.773], [10.302, 1.439, 15.573], [0.108, 6.414, 15.92], [4.093, 8.075, 15.617], [5.61, 6.08, 15.492], [6.295, 1.089, 17.792], [3.486, 1.272, 17.53], [8.77, 2.638, 18.918], [9.566, 10.067, 12.816], [5.91, 0.464, 13.209], [6.2, 6.406, 13.158], [7.681, 8.408, 10.811], [3.444, 1.209, 15.478], [6.63, 2.487, 13.985], [10.125, 8.563, 14.516], [0.296, 9.701, 16.021], [2.105, 9.736, 18.157], [8.072, 6.802, 15.242], [8.315, 1.166, 13.888]]}, "run_times": ["melt and quench of 2 cells with the learned potential PET-MAD, 64 runs (162 atoms): 2,606 to 8,072 s each on 4 vCPUs (AMD EPYC, Intel Xeon).", "r²SCAN relaxation, 128 runs (162 atoms): 84 to 991 s each on 16 vCPUs (AMD EPYC, Intel Xeon).", "HSE06 single point, 4 runs (162 atoms): 425 to 813 s each on 16 vCPUs (AMD EPYC, Intel Xeon)."]}